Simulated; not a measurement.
{"formula": "CaSnP4O12", "space_group": "C2/c", "property": "lattice thermal conductivity", "of": {"temperature_K": 300}, "method": {"name": "harmonic phonons by finite displacements in r²SCAN", "program": "Our DFT code for the forces and phonopy 4.13 for the interpolation, with our own scripts for the force constants and sums", "known_error": "In our tests of r²SCAN, 11 of 136 crystals with a measured structure had an imaginary mode, and in 7 crystals whose lowest mode was at 20i to 73i cm⁻¹, VASP's lay within 9 cm⁻¹ of it."}, "notes": ["The values leave out spin–orbit coupling.", "The remaining notes are on the crystal's structure and ground state.", "The gap in r²SCAN is typically 20 to 30% too narrow, by our tests.", "With spin–orbit coupling a gap in r²SCAN is usually too narrow, so it needn't be nearer the real one than the gap without."], "caution": "Some of these results are doubtful; see the notes after them.", "values": {"conductivity_W_per_m_K": null}, "structure": {"cell": {"a": 12.969, "b": 8.772, "c": 11.064, "beta": 120.56}, "sites": [["Ca", "4e", 0, 0.5277, 0.25], ["Sn", "4c", 0.25, 0.25, 0], ["P", "8f", 0.005, 0.231, 0.4782], ["P", "8f", 0.184, 0.0057, 0.68], ["O", "8f", 0.0321, 0.2687, 0.9164], ["O", "8f", 0.0429, 0.3561, 0.4205], ["O", "8f", 0.1022, 0.1425, 0.1523], ["O", "8f", 0.1069, 0.1029, 0.5397], ["O", "8f", 0.2065, 0.4554, 0.8232], ["O", "8f", 0.1998, 0.0846, 0.8061]], "relaxed_in": "r²SCAN", "starting_structure": "a calculated one from the Materials Project"}, "ground_state": {"method": "r²SCAN", "program": "our DFT code", "energy_above_hull_meV_per_atom": 56, "magnetic_order": "none"}, "notes_on_the_results": {"notes": ["No conductivity was calculated, since the Boltzmann equation needs every phonon to be real.", "There are imaginary modes at 6 of the 6 wavevectors that were calculated. The lowest calculated mode is 92i cm⁻¹ at Γ. It has 90% of its kinetic energy on O. O moves furthest. So the crystal would distort at 0 K, unless zero-point motion prevents it. Heat can make such a structure stable, which harmonic phonons can't show.", "The remaining notes are on the crystal's structure and ground state.", "The crystal's relaxation moved far from the starting structure."]}, "run_times": {"this_property": ["Our DFT code, r²SCAN single point (36 atoms, 24 k-points): 30 s on 4 vCPUs (Intel Xeon).", "Our DFT code, r²SCAN single point, 253 runs: from 7 s (36 atoms, 24 k-points) to 48 s (72 atoms, 12 k-points) on 16 vCPUs, summing to 93 min.", "Our DFT code, r²SCAN DFPT permittivity and Born charges with their ground state (36 atoms, 18 k-points, further k-points of its own for the field's response): 34 s on 16 vCPUs (AMD EPYC).", "phonopy, phonon spectrum and thermal properties from given force constants (36 atoms): 45 s on 4 vCPUs (Intel Xeon).", "phonopy, phonon density of states from given force constants (36 atoms): 12 s on 4 vCPUs (Intel Xeon).", "Together these used 25 vCPU-hours."]}}